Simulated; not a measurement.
{"film": "amorphous Ga–Zn oxide (Ga:Zn = 5:1)", "defect": "one H in an oxygen vacancy", "series": "Single H atoms in oxygen vacancies in amorphous Ga–Zn oxide (Ga:Zn = 5:1), from site to site", "method": "Plane-wave PAW DFT in our DFT code, at the one k-point (¼, ¼, ¼) and at the film's own fixed lattice. r²SCAN found the structures, with the middle of a smooth cutoff at 330 eV in the searches and then at 540 eV. HSE06, DD-PBE0 and HISS are single points at those structures, at 510 eV. DD-PBE0 has 1/ε∞ = 0.309 of exact exchange, by the film's calculated ε∞, and HISS is a double range-separated hybrid. An even number of electrons was relaxed without spin, and then tested for a lower magnetic state in r²SCAN, but in the hybrids only at saddles with a narrow gap. \"HSE06, relaxed\" is no single point, but has each structure converged again in HSE06. At each charge DFT relaxed starting structures about the site, and for a full shell that stayed there a learned potential proposed more. The lowest form at the site was taken, which needn't be the lowest in the cell. Where hops were searched, it then settled, step by step, into any lower minimum that it reaches with its electrons kept, either over less than 0.2 eV or, if that minimum is no hop away, by a way no higher than its lowest hop. Values are for the settled form unless they say otherwise. Only forms with the H on metal were searched, and a hydroxyl beside trapped electrons may lie lower. Further electrons count as the defect's if a metal within 4.2 Å of the H has a good share of them, so their trap may be a new bond beside it. Some starts at −1 moved metals or an O by 1 to 3 Å to make room for one, and how fast such a form arises is unknown. The learned potential followed up only the first round of those starts, and only where that gave a new or lower form. A formation energy has the Fermi level at the conduction edge, counts O from ½O₂ and H from ½H₂ at rest, and has Kumagai and Oba's correction for a charge's images. A level (q/q′) is the Fermi level at which those charges tie. Levels are counted from the same method's conduction edge in the perfect cell, with its atoms at rest, so a negative one is in the gap and a positive one in the band. That edge is at Γ, from a 2×2×2 mesh. Electrons that spread over more than a quarter of the atoms are the band's, and give no value. Atoms' shares and charges, lengths and harmonic wavenumbers are r²SCAN's. A free energy adds the ideal gas and three modes for each atom that comes or goes, and no other change in the film's vibrations or edges. To see whether the glass itself had relaxed, each full shell's form was undone, with any missing O put back in the best of up to 25 holes. A form one hop away wasn't, and may include such a gain. It's the end of one of the lowest few hops, and others may end lower. In, Ga and Zn count as bonded to O within 2.65, 2.35 and 2.5 Å, and to H within 2.45, 2.2 and 2.25. A bond to O is broken or made if it passes that by 0.15 Å on both sides. Coordinates are in Å from the O, the vacant site, the H or the middle of two H.", "film's_making": "The film is modelled by 8 cubic, periodic and stoichiometric cells of 174 atoms, with no surface and no hydrogen of their own. A learned potential cooled each from a melt, at 10 K/ps from 1,900 to 700 K, at no pressure. r²SCAN relaxed the cells to zero pressure, though a cube keeps a shear stress of about 1 GPa, and aged them: it put a vacancy (neutral, and +2) or a proton at each O, or a hydride beside each metal atom, relaxed, undid that and relaxed again, and kept any form that was over 0.04 eV lower with no O–O or metal–metal bond. A wider search can still find lower ones. A sputtered or ALD film isn't made so, and its structure may differ.", "known_errors": "At 34 sites r²SCAN's search was repeated with twice the effort and another seed. Of their 60 forms, 49 kept their energy within 0.05 eV. Seven came out lower, by up to 0.4 eV (about 30% of r²SCAN's gap), and four higher, by up to 0.75. Forms in five compositions were relaxed again in cells eight times as large, in r²SCAN at the lower cutoff and with no new search. Some bare vacancies then gave their electrons to the band, and fell by 0.4 to 1.5 eV (30% of r²SCAN's gap or more), so the small cell can hold forms that a film wouldn't. They were all three neutral ones whose filled level lay within 0.3 eV of the conduction edge, three of 13 from there to 0.7, and seven of nine at +1 within 0.6, but none of 13 deeper forms. With electrons kept at the defect, 39 levels moved by 0.05 eV (root mean square; 4% of that gap), and 81 formation energies by 0.06, but 20 others, in which more than five atoms move over 0.5 Å, by 0.18 (15%). At the same structures, 16 r²SCAN levels differed in VASP by 0.04 eV, and 40 formation energies by 0.07 (root mean squares; 3 and 5% of the gap). From each method's conduction edge, 29 levels lay on average 0.57 eV higher in r²SCAN than in the RPA with G₀W₀'s edge, and 0.40 higher in HSE06 (19 and 14% of G₀W₀'s gap). DD-PBE0's and HISS's differed from the RPA's by 2 and 5% of it (root mean squares), though their gaps are 17% wider. Those tests were made before starts that rearrange the film were added at −1. With about twice the starts, that form's energy then stayed within 0.05 eV at 11 of 16 sites, fell at two, by up to 0.7 eV (about half of r²SCAN's gap), and rose at three, by up to 0.5. In cells eight times as large, 20 forms with two electrons trapped beside one H were relaxed again too. Five of the nine whose filled level lay over r²SCAN's conduction edge or within 0.3 eV of it gave them to the band, but none of 11 deeper ones. With their electrons kept, their levels moved by 0.05 eV (root mean square; 3% of r²SCAN's gap). ", "lab_check": "We found no measured thermodynamic level or formation energy of this defect in an amorphous film, so those and their trends with composition are unchecked. In crystalline ZnO, r²SCAN makes H on an O site a shallow donor, as is observed. Five of hydrogen's harmonic wavenumbers in crystalline ZnO and In₂O₃ were 5.3% from measured ones in r²SCAN (root mean square, with the stretches' anharmonicity taken out), which just misses our bar of 5%. This defect's two were 8% low and 5% high. HSE06's gap of amorphous InGaZnO₄ is 21% under measured ones, and DD-PBE0's and HISS's are 8 to 9% over.", "cell": {"atoms": "Ga60 Zn12 O102", "side_Å": 12.8, "film's_density_g/cm³": 5.2}, "site": "cell 8, site 132 (Ga3), an O that was chosen at random, apart from its cell's others", "that_O_in_the_perfect_film": {"its_metals_(and_how_many_O_each_has)": "Ga at 1.84 Å (4 O), Ga at 1.92 Å (5 O), Ga at 1.96 Å (5 O)", "Bader_charge_e": -1.34, "electron's_potential_energy_over_the_mean_at_O_eV": 0.04, "atoms_within_3.5_Å_xyz": "O 0.00 0.00 0.00; Ga -1.07 1.09 -1.02; Ga -0.37 -0.99 1.60; Ga 1.83 -0.66 -0.20; O 1.63 -0.92 1.67; O 1.40 -1.96 -1.55; O -0.32 -2.72 0.85; O -2.15 -0.47 2.00; O -0.40 2.76 -1.06; O -2.79 1.06 -0.32; O 2.55 0.44 -1.60; Ga -0.04 -2.92 -0.96; O -1.39 0.49 -2.74"}, "cell's_gap_eV": {"r²SCAN": 2.38, "HSE06": 3.63, "DD-PBE0": 4.95, "HISS": 4.63, "HSE06, relaxed": 3.66}, "calculated_static_permittivity_in_the_correction": 11.0, "charges": [{"charge": "+1", "starting_structures": "26", "hydrogen_is": "H on metal", "hydrogen": [{"nearest_O_Å": 2.355, "its_metals": "Ga at 1.58 Å (3 O), Ga at 2.13 Å (4 O)", "Bader_charge_e": -0.47}], "from_the_chosen_site_Å": 0.41, "film's_change": {"furthest_move": "O by 0.68 Å", "move_over_0.5_Å": "4 O", "bonds_broken": "1 Ga–O and 2 Zn–O", "bonds_made": "1 Zn–O"}, "atoms_within_3.5_Å_xyz": "H 0.00 0.00 0.00; Ga -0.83 1.06 -0.83; Ga -0.04 -1.02 1.87; O 1.69 -0.34 1.60; Ga 2.34 -0.67 -0.04; O -1.34 -1.99 -1.31; O -2.54 1.09 -0.13; O 1.69 -1.82 -1.37; O -1.76 -0.39 2.19; O -0.12 2.73 -0.81; O -1.11 0.59 -2.58; O 0.28 -2.67 1.06; Ga 0.22 -2.77 -0.80; O 2.93 0.50 -1.38", "H's_wavenumbers_cm⁻¹": [1863, 684, 655], "formation_energy_eV": {"r²SCAN": 4.08, "HSE06": 4.19, "DD-PBE0": 4.78, "HISS": 4.75, "HSE06, relaxed": 4.21}, "of_which_the_images'_correction_in_r²SCAN_eV": 0.1, "to_add_for_a_free_energy_eV": {"for its O, against 0.2 bar of O₂": {"100 °C": -0.39}, "for its H, against 0.05 bar of H₂": {"100 °C": 0.31}, "note": "Those two gases can't be in equilibrium together. In H₂, water sets a far lower potential for O, which wasn't calculated."}}, {"charge": "0", "starting_structures": "11, of which 8 gave electrons to the conduction band", "hydrogen_is": "H on metal", "hydrogen": [{"nearest_O_Å": 2.427, "its_metals": "Ga at 1.68 Å (4 O), Zn at 1.76 Å (4 O)", "Bader_charge_e": -0.44}], "trapped_electrons": {"of_the_highest_filled_level": "Ga with 3 O has 37% (and gains 0.58 e), Ga with 4 O has 7% (and gains 0.13 e)", "closest_of_those_metals": "Ga–Ga at 3.54 Å, against 3.42 in the perfect film"}, "from_the_chosen_site_Å": 2.35, "film's_change": {"furthest_move": "O by 0.37 Å"}, "trapped_electrons'_Kohn–Sham_level_eV": {"r²SCAN": -1.02, "HSE06": -1.68, "DD-PBE0": -2.83, "HISS": -2.32, "HSE06, relaxed": -1.62}, "formation_energy_eV": {"r²SCAN": 5.59, "HSE06": 5.55, "DD-PBE0": 5.64, "HISS": 5.91, "HSE06, relaxed": 5.55}}, {"charge": "−1", "starting_structures": "60, of which 21 gave electrons to the conduction band, 4 trapped their charge elsewhere in the film and 3 went to another place or bonding", "hydrogen_is": "H on metal", "hydrogen": [{"nearest_O_Å": 2.454, "its_metals": "Ga at 1.70 Å (4 O), Zn at 1.72 Å (4 O)", "Bader_charge_e": -0.46}], "trapped_electrons": {"of_the_highest_filled_level": "Ga with 3 O has 25% (and gains 0.77 e), Ga with 4 O has 16% (and gains 0.49 e)", "closest_of_those_metals": "Ga–Ga at 2.76 Å, against 3.42 in the perfect film"}, "from_the_chosen_site_Å": 2.44, "film's_change": {"furthest_move": "Ga by 0.40 Å"}, "atoms_within_3.5_Å_xyz": "H 0.00 0.00 0.00; Ga -0.12 -1.50 -0.80; Zn 0.18 -0.33 1.68; O -0.74 -2.17 0.86; O 0.23 2.49 0.23; O 0.53 -0.56 -2.41; O 2.69 0.41 -0.43; O 1.64 -2.17 -0.76; Zn 1.64 2.04 -1.10; O 1.57 0.92 2.29; Ga -1.48 2.56 -0.49; O -1.48 0.26 2.61; Ga 2.51 -0.82 -1.79; O -2.47 1.57 -1.64; Ga -2.66 -1.95 0.63; Ga 0.84 2.58 1.97; Ga -3.10 -0.18 -1.44", "H's_wavenumbers_cm⁻¹": [1441, 1288, 631], "trapped_electrons'_Kohn–Sham_level_eV": {"r²SCAN": -1.17, "HSE06": -1.9, "DD-PBE0": -3.05, "HISS": -2.53, "HSE06, relaxed": -1.95}, "formation_energy_eV": {"r²SCAN": 5.09, "HSE06": 4.75, "DD-PBE0": 4.32, "HISS": 4.81, "HSE06, relaxed": 4.72}, "of_which_the_images'_correction_in_r²SCAN_eV": 0.1, "to_add_for_a_free_energy_eV": {"for its O, against 0.2 bar of O₂": {"100 °C": -0.39}, "for its H, against 0.05 bar of H₂": {"100 °C": 0.32}, "note": "Those two gases can't be in equilibrium together. In H₂, water sets a far lower potential for O, which wasn't calculated."}}], "level_(+1/−1)_from_the_conduction_edge_eV": {"r²SCAN": 0.5, "HSE06": 0.28, "DD-PBE0": -0.23, "HISS": 0.03, "HSE06, relaxed": 0.26}, "stable_charge_at_the_conduction_edge,_before_any_hop": {"r²SCAN": "+1", "HSE06": "+1", "DD-PBE0": "−1", "HISS": "+1", "HSE06, relaxed": "+1"}, "those_methods_agree_on_it": false, "formation_energy_of_this_site's_vacancy_with_no_H,_before_any_settling_elsewhere,_by_charge_eV": {"+2": {"r²SCAN": 4.39, "HSE06": 4.7, "DD-PBE0": 5.86, "HISS": 5.76, "HSE06, relaxed": 4.74}, "0": {"r²SCAN": 4.59, "HSE06": 4.41, "DD-PBE0": 4.51, "HISS": 4.77, "HSE06, relaxed": 4.4}}, "energy_of_filling_it_from_H₂,_for_each_H,_with_electrons_at_the_conduction_edge_eV": {"from charge 0 to +1": {"r²SCAN": -0.51, "HSE06": -0.22, "DD-PBE0": 0.27, "HISS": -0.02, "HSE06, relaxed": -0.19}, "from charge +2 to +1": {"r²SCAN": -0.31, "HSE06": -0.51, "DD-PBE0": -1.09, "HISS": -1.0, "HSE06, relaxed": -0.54}}, "notes": ["At charge −1, a start whose charge was trapped further off, and so doesn't count as this defect's, lay 0.2 eV lower in the search.", "At charge −1, a start in which the vacancy or its H went to another place or bonding lay 0.6 eV lower in the search."], "note_on_the_runs": "A run of rough relaxations has up to four, with the time of all and the steps of the longest.", "run_times": ["rough r²SCAN relaxations of a search, in our DFT code, 44 runs (174 atoms): 65 to 1,682 s each on 4 vCPUs (AMD EPYC, Intel Xeon).", "relaxations with a learned potential, and not DFT, 2 runs (174 atoms): 6 to 7 s each on one shared H100.", "rough r²SCAN relaxations of a search, in our DFT code, 9 runs (174 atoms): 10 to 38 s each on one H100.", "r²SCAN relaxation and single point, in our DFT code, 2 runs (174 atoms): 13 to 18 s each on one H100.", "single points in HSE06, DD-PBE0, HISS, with the search for lower states, in our DFT code, 4 runs (174 atoms): 38 to 94 s each on one H100.", "HSE06 relaxation and single point, in our DFT code, 4 runs (174 atoms): 21 to 57 s each on one H100.", "r²SCAN force constants by finite differences, in our DFT code, 3 runs (174 atoms): 383 to 754 s each on 8 vCPUs (AMD EPYC 9755, Intel Xeon).", "r²SCAN relaxation and single point, in our DFT code, 3 runs (174 atoms): 141 to 296 s each on 8 vCPUs (AMD EPYC).", "the molecule O₂ in each method, in our DFT code (2 atoms): 44 s on one H200.", "the molecule H₂ in each method, in our DFT code (2 atoms): 41 s on one H200.", "single points in r²SCAN, HSE06, DD-PBE0, HISS, with the search for lower states, in our DFT code (174 atoms): 127 s on one H100.", "single points in HSE06, with the search for lower states, in our DFT code (174 atoms): 49 s on one H100."]}